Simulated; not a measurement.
{"conductor": "TaAs (TaAs type)", "space_group": "I4_1md (109)", "shape": "a free-standing (001) film whose faces are the two unlike sides of one cut, with the upper ending in Ta", "atoms_in_the_bare_cut's_repeat": "Ta14As14", "nominal_thickness_nm_at_r²SCAN's_lattice": 4.1, "series": ["The (001) films of TaAs (TaAs type) whose faces are the two unlike sides of one cut, with the upper ending in Ta"], "about": "The ballistic conductance counts the channels that are open along the current, with the atoms at rest. It's the most that this perfect periodic structure could pass, with ideal contacts, and isn't a resistivity: a real line conducts far less once it's longer than a mean free path, and roughness can scatter its surface's states most.", "method": "Plane-wave PAW DFT in VASP, in r²SCAN, PBEsol and RPBE, at 450 eV, with the datasets As and Ta_pv, about 15 Å of vacuum and no dipole correction. The structure is r²SCAN's, and in PBEsol and RPBE it's scaled evenly to that method's own bulk volume, without being relaxed again. The self-consistent run, which gives the work function, has a Gaussian smearing of 0.06 eV, and k-points that span 60 Å or more. In its fixed potential we took the bands and their slopes at 289 k-points in r²SCAN. Our own script then continued each level linearly across its cell of that mesh, found the chemical potential at 300 K, and averaged the number of open channels over the electrons' energies. The bulk's values are calculated likewise, along the same direction, with our tests' finer mesh and shorter step, which may still leave them a few per cent too high. The nominal thickness is that of a layer that holds the conductor's atoms at the bulk's mean volume for an atom. The excess energy is at 0 K, over as much of the bulk crystal as its atoms make. 1 fΩ m² is 10⁻¹⁵ Ω m², and one quantum is 77.5 µS.", "structure_found_by": "It's a flat cut through the crystal. It keeps r²SCAN's bulk lattice along its plane, in the shortest repeat. PBEsol relaxed all its atoms, both as cut and from a shaken start with no symmetry. The shaken one ended no lower, to within 9 meV, so r²SCAN then relaxed the other. Longer repeats and other packings weren't searched, so it needn't be the lowest form, and a real film might reconstruct or break up. r²SCAN's relaxation has 0.1 eV of smearing, and k-points that span 40 Å or more. With those it also tried a start with parallel moments and one with mixed signs. The cell is 0.130 eV lower with moments, so it was relaxed again with them, and the other methods start from those. Each method's final run also started from larger moments, whose state is taken, with no further relaxation, if it's over 3 meV lower. Another magnetic order may be lower still.", "tests": "Our sums gave free electrons' exact conductance within 1% in one, two and three dimensions, but they can miscount at a node or a small gap, usually upwards, unless the mesh there is very fine. Several metals' bulk conductances are within about 1% of those that a second code, our DFT code, gave by another method, and CoSi's and CuAl2's within 3%. A finer mesh moved most tested bulks' by at most about 1%. In seven films, of Cu, Ru, Mo, NiAl, MoP, CoSi and NbAs, a cutoff of 600 eV, 5 Å more vacuum, denser k-points or a finer mesh for the bands moved r²SCAN's conductance by at most 1.1%, its excess energy by 0.4% and its work function by 0.03 eV (0.7%). ", "lab_check": "The conductance hasn't been checked against measurements. The work functions missed our check, on 24 clean faces of ten elements, in films of 1.5 nm or more, against Derry, Kern and Worth's recommended values (as arXiv:1902.07811 quotes them). On average r²SCAN's were 0.28 eV (5.9%) off, PBEsol's 0.20 eV (4.2%) and RPBE's 0.41 eV (8.7%), mostly too low, where our mark was 5%. Their changes between faces were 38 to 43% off, against a mark of 35%, though about 89% had the right sign.", "doubts": ["Some of these results are doubtful; see the notes after them."], "results": {"r²SCAN": {"ballistic_conductance_along": {"[010]": {"in_quanta_of_2e2_over_h_per_nm_of_width": 7.92, "per_area_of_the_cross_section_per_fOhm_m2": 0.15, "the_bulk's_per_fOhm_m2": 0.0381, "over_the_bulk's": 3.93, "quanta_with_the_chemical_potential_shifted_by_eV": {"-0.2": 12.2, "-0.1": 9.83, "+0.1": 5.39, "+0.2": 5.78}, "percent_in_the_up_spin": 45, "conductivity_over_the_bulk's_if_all_states_had_one_lifetime": 2.9}, "[100]": {"in_quanta_of_2e2_over_h_per_nm_of_width": 7.82, "per_area_of_the_cross_section_per_fOhm_m2": 0.148, "the_bulk's_per_fOhm_m2": 0.0381, "over_the_bulk's": 3.88, "quanta_with_the_chemical_potential_shifted_by_eV": {"-0.2": 12.9, "-0.1": 10.3, "+0.1": 6.22, "+0.2": 6.63}, "percent_in_the_up_spin": 45, "conductivity_over_the_bulk's_if_all_states_had_one_lifetime": 3.02}}, "density_of_states_at_the_chemical_potential_per_eV_and_atom_of_the_conductor": 0.184, "the_bulk's_density_of_states": 0.0314, "mean_of_the_two_faces'_work_functions_eV": 4.65, "excess_energy_eV_per_atom": 0.117, "excess_energy_per_nominal_surface_J_m2": 2.21, "moments_in_the_atoms'_spheres_muB": {"least": -0.03, "most": 0.8, "sum": 0.83}}, "PBEsol": {"lengths_scaled_by": 0.994, "ballistic_conductance_along": {"[010]": {"in_quanta_of_2e2_over_h_per_nm_of_width": 9.61, "per_area_of_the_cross_section_per_fOhm_m2": 0.183, "the_bulk's_per_fOhm_m2": 0.0376, "over_the_bulk's": 4.86, "quanta_with_the_chemical_potential_shifted_by_eV": {"-0.2": 15.0, "-0.1": 13.1, "+0.1": 6.58, "+0.2": 6.39}, "percent_in_the_up_spin": 52, "conductivity_over_the_bulk's_if_all_states_had_one_lifetime": 3.71}, "[100]": {"in_quanta_of_2e2_over_h_per_nm_of_width": 10.3, "per_area_of_the_cross_section_per_fOhm_m2": 0.195, "the_bulk's_per_fOhm_m2": 0.0376, "over_the_bulk's": 5.19, "quanta_with_the_chemical_potential_shifted_by_eV": {"-0.2": 15.5, "-0.1": 14.0, "+0.1": 7.41, "+0.2": 7.34}, "percent_in_the_up_spin": 52, "conductivity_over_the_bulk's_if_all_states_had_one_lifetime": 3.98}}, "density_of_states_at_the_chemical_potential_per_eV_and_atom_of_the_conductor": 0.21, "the_bulk's_density_of_states": 0.0321, "mean_of_the_two_faces'_work_functions_eV": 4.63, "excess_energy_eV_per_atom": 0.125, "excess_energy_per_nominal_surface_J_m2": 2.39, "moments_in_the_atoms'_spheres_muB": {"least": 0.0, "most": 0.51, "sum": 0.54}}, "RPBE": {"lengths_scaled_by": 1.0099, "ballistic_conductance_along": {"[010]": {"in_quanta_of_2e2_over_h_per_nm_of_width": 8.35, "per_area_of_the_cross_section_per_fOhm_m2": 0.156, "the_bulk's_per_fOhm_m2": 0.0378, "over_the_bulk's": 4.14, "quanta_with_the_chemical_potential_shifted_by_eV": {"-0.2": 13.8, "-0.1": 11.4, "+0.1": 5.64, "+0.2": 6.0}, "percent_in_the_up_spin": 48, "conductivity_over_the_bulk's_if_all_states_had_one_lifetime": 3.16}, "[100]": {"in_quanta_of_2e2_over_h_per_nm_of_width": 8.96, "per_area_of_the_cross_section_per_fOhm_m2": 0.168, "the_bulk's_per_fOhm_m2": 0.0378, "over_the_bulk's": 4.44, "quanta_with_the_chemical_potential_shifted_by_eV": {"-0.2": 14.2, "-0.1": 12.3, "+0.1": 6.4, "+0.2": 7.02}, "percent_in_the_up_spin": 48, "conductivity_over_the_bulk's_if_all_states_had_one_lifetime": 3.42}}, "density_of_states_at_the_chemical_potential_per_eV_and_atom_of_the_conductor": 0.209, "the_bulk's_density_of_states": 0.0355, "mean_of_the_two_faces'_work_functions_eV": 4.45, "excess_energy_eV_per_atom": 0.103, "excess_energy_per_nominal_surface_J_m2": 1.91, "moments_in_the_atoms'_spheres_muB": {"least": -0.01, "most": 0.67, "sum": 0.7}}, "PBEsol+SOC": {"no_result": "It's magnetic in PBEsol, and we added spin–orbit coupling only where there are no moments."}}, "agreement_on_the_conductance_per_area": {"[010]": {"range_across_methods_as_percent_of_their_mean": 20, "it_is": "above the bulk's in every method"}, "[100]": {"range_across_methods_as_percent_of_their_mean": 28, "it_is": "above the bulk's in every method"}}, "inside_the_film": {"about": "In r²SCAN. The shares of the conductance along [010] weigh each state by its projections on the atoms' spheres, which favour d orbitals.", "layers": 28, "spacings_of_the_top_layers_in_the_bulk_and_here_A": [[0.968, 0.73], [1.962, 2.004], [0.968, 0.976]], "percent_of_the_conductance_by_layer_from_the_top": [["Ta", 18.6], ["As", 2.0], ["Ta", 11.1], ["As", 1.2], ["Ta", 8.2], ["As", 0.8], ["Ta", 3.8], ["As", 0.5], ["Ta", 2.7], ["As", 0.5], ["Ta", 2.9], ["As", 0.4], ["Ta", 2.6], ["As", 0.5], ["Ta", 3.1], ["As", 0.5], ["Ta", 3.0], ["As", 0.6], ["Ta", 3.9], ["As", 0.6], ["Ta", 4.0], ["As", 1.0], ["Ta", 5.7], ["As", 0.9], ["Ta", 5.4], ["As", 1.5], ["Ta", 6.2], ["As", 7.7]], "surface_states": {"about": "States with over three quarters of their weight within 5 Å of the outermost atoms. We haven't tested which of them are topological.", "percent_of_the_conductance": 34, "percent_of_the_atoms_that_lie_there": 29}}, "structure_in_r²SCAN": {"repeat_A": [[3.4446, 0.0, 0.0], [0.0, 3.4446, 0.0]], "currents'_directions": {"[010]": [1.0, 0.0, 0.0], "[100]": [0.0, -1.0, 0.0]}, "atoms_A": [["As", 1.722, 0.0, 7.409], ["Ta", 0.0, 1.722, 8.459], ["As", 1.722, 1.722, 10.421], ["Ta", 0.0, 0.0, 11.414], ["As", 0.0, 1.722, 13.375], ["Ta", 1.722, 0.0, 14.354], ["As", 0.0, 0.0, 16.317], ["Ta", 1.722, 1.722, 17.29], ["As", 1.722, 0.0, 19.253], ["Ta", 0.0, 1.722, 20.223], ["As", 1.722, 1.722, 22.185], ["Ta", 0.0, 0.0, 23.155], ["As", 0.0, 1.722, 25.117], ["Ta", 1.722, 0.0, 26.085], ["As", 0.0, 0.0, 28.047], ["Ta", 1.722, 1.722, 29.015], ["As", 1.722, 0.0, 30.978], ["Ta", 0.0, 1.722, 31.945], ["As", 1.722, 1.722, 33.907], ["Ta", 0.0, 0.0, 34.874], ["As", 0.0, 1.722, 36.836], ["Ta", 1.722, 0.0, 37.804], ["As", 0.0, 0.0, 39.765], ["Ta", 1.722, 1.722, 40.733], ["As", 1.722, 0.0, 42.694], ["Ta", 0.0, 1.722, 43.67], ["As", 1.722, 1.722, 45.674], ["Ta", 0.0, 0.0, 46.403]]}, "notes_on_the_results": {"doubts": ["The density hadn't fully settled in the relaxation's last step, so the structure and the moments that are listed with it are less sure.", "It has moments in r²SCAN, unlike the bulk in these runs. r²SCAN tends to overestimate a metal's moments, so they may be too large or spurious.", "The largest moment in r²SCAN was 0.57 μB in the relaxation, and 0.80 μB in a final run from those moments, with a narrower smearing and denser k-points, so the moments are unsure."]}, "run_times": ["r²SCAN relaxation of a bulk crystal, in VASP, 2 runs (4 atoms): 40 to 210 s each on 16 vCPUs (AMD EPYC, Intel Xeon).", "r²SCAN bands of a bulk crystal, in VASP (4 atoms): 4,502 s on 32 vCPUs (Intel Xeon).", "PBEsol relaxation of a bulk crystal, in VASP, 2 runs (4 atoms): 20 to 116 s each on 16 vCPUs (AMD EPYC).", "PBEsol bands of a bulk crystal, in VASP (4 atoms): 2,964 s on 32 vCPUs (AMD EPYC).", "RPBE relaxation of a bulk crystal, in VASP, 2 runs (4 atoms): 23 to 119 s each on 16 vCPUs (AMD EPYC).", "RPBE bands of a bulk crystal, in VASP (4 atoms): 3,345 s on 32 vCPUs (AMD EPYC).", "PBEsol bands with spin–orbit coupling of a bulk crystal, in VASP (4 atoms): 20,873 s on 32 vCPUs (Intel Xeon).", "PBEsol relaxation of a film, in VASP, 2 runs (28 atoms): 3,764 to 4,119 s each on 32 vCPUs (AMD EPYC, Intel Xeon).", "r²SCAN relaxation of a film, in VASP, 2 runs (28 atoms): 8,506 to 16,438 s each on 32 vCPUs (AMD EPYC, Intel Xeon).", "r²SCAN single point of a film, in VASP, 3 runs (28 atoms): 3,552 to 4,617 s each on 32 vCPUs (AMD EPYC, Intel Xeon).", "r²SCAN bands of a film, in VASP (28 atoms): 24,302 s on 32 vCPUs (AMD EPYC).", "r²SCAN single point of a bulk crystal, in VASP (4 atoms): 140 s on 16 vCPUs (AMD EPYC).", "PBEsol bands of a film, in VASP (28 atoms): 5,999 s on 32 vCPUs (AMD EPYC).", "PBEsol single point of a film, in VASP (28 atoms): 2,238 s on 32 vCPUs (AMD EPYC).", "PBEsol single point of a bulk crystal, in VASP (4 atoms): 45 s on 16 vCPUs (Intel Xeon).", "RPBE bands of a film, in VASP (28 atoms): 8,205 s on 32 vCPUs (AMD EPYC).", "RPBE single point of a film, in VASP (28 atoms): 2,509 s on 32 vCPUs (AMD EPYC).", "RPBE single point of a bulk crystal, in VASP (4 atoms): 52 s on 16 vCPUs (AMD EPYC)."]}